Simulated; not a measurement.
{"formula": "C14H9Cu2N5S2", "space_group": "P2_1", "property": "orbital make-up of the electronic states", "method": {"name": "r²SCAN+rVV10, with Löwdin's projections of the states", "program": "our DFT code", "known_error": "In our tests on 61 crystals, our DFT code and VASP agreed within 0.05 eV on a centre and 1 point on a share nine times in ten, but another choice of orbitals often changes a share by 10 to 60% of itself, and typically moves a centre by 0.1 eV, or by 0.3 for an early metal's d and 0.7 for a metal's p."}, "notes": ["Our DFT code projects the states on free atoms' orbitals, made orthogonal by Löwdin's method, and our own script averages over energy, so counts and shares are approximate.", "A shell's centre is the mean energy of the middle 80% of its filled states, over all its element's atoms, and its marks are the means around their 10% and 90% points. Its count includes its share of the bonds, so a formally empty shell has one too.", "Energies are from the valence-band top, and states are counted down to −12 eV. A shell may have gaps between its marks, so its centre is a mean and needn't be a level. Weight in a distant band can pull a mark far out, and the centre too.", "The shares of the highest filled and the lowest empty state are means over any states that are degenerate with them. Those within 0.3 eV can differ, since a flatter band nearby can outweigh that state.", "The rest of the states lies in shells that aren't named, such as most elements' outer s, or in no orbital, as between the atoms. Most metals' empty p shells aren't projected on, so their neighbours' counts and shares take in part of that weight.", "The remaining notes are on the crystal's structure and ground state.", "r²SCAN+rVV10 puts Cu's and Ag's filled d levels too high, so such a compound's gap is typically 0.6 to 1.1 eV too narrow, and can close."], "caution": "Some of these results are doubtful; see the notes after them.", "structure": {"cell": {"a": 5.855, "b": 13.924, "c": 8.477, "beta": 94.64}, "sites": [["Cu", "2a", 0.0164, 0, 0.1201], ["Cu", "2a", 0.3069, 0.737, 0.9309], ["C", "2a", 0.0067, 0.7792, 0.6485], ["C", "2a", 0.0274, 0.2736, 0.5174], ["C", "2a", 0.1252, 0.0248, 0.457], ["C", "2a", 0.1512, 0.3286, 0.2669], ["C", "2a", 0.2083, 0.1794, 0.9544], ["C", "2a", 0.2127, 0.3156, 0.604], ["C", "2a", 0.2475, 0.0511, 0.5968], ["C", "2a", 0.2827, 0.692, 0.5691], ["C", "2a", 0.336, 0.3713, 0.3523], ["C", "2a", 0.3663, 0.3653, 0.5181], ["C", "2a", 0.388, 0.0985, 0.3085], ["C", "2a", 0.4434, 0.1063, 0.5908], ["C", "2a", 0.4769, 0.4347, 0.9476], ["C", "2a", 0.4836, 0.6318, 0.5567], ["N", "2a", 0.15, 0.7188, 0.437], ["N", "2a", 0.1942, 0.0476, 0.314], ["N", "2a", 0.2026, 0.7284, 0.6997], ["N", "2a", 0.2883, 0.4569, 0.9069], ["N", "2a", 0.4, 0.2047, 0.9716], ["H", "2a", -0.0328, 0.9843, 0.4571], ["H", "2a", 0.1352, 0.3323, 0.1391], ["H", "2a", 0.1632, 0.6954, 0.3244], ["H", "2a", 0.1873, 0.0295, 0.709], ["H", "2a", 0.2364, 0.3103, 0.7314], ["H", "2a", 0.4625, 0.4086, 0.2887], ["H", "2a", 0.4429, 0.1135, 0.1926], ["H", "2a", 0.5137, 0.3993, 0.5807], ["H", "2a", 0.4661, 0.6296, 0.2993], ["S", "2a", 0.056, 0.6393, 0.0611], ["S", "2a", 0.2603, 0.903, 0.9908]], "relaxed_in": "r²SCAN+rVV10", "starting_structure": "a measured one from the Crystallography Open Database"}, "values": {"filled_shells": {"Cu 3d": {"electrons_per_atom": 9.7, "centre_eV": -1.39, "lower_mark_eV": -3.7, "upper_mark_eV": -0.5}, "C 2p": {"electrons_per_atom": 2.5, "centre_eV": -6.1, "lower_mark_eV": -9.8, "upper_mark_eV": -2.5}, "N 2p": {"electrons_per_atom": 3.5, "centre_eV": -5.85, "lower_mark_eV": -9.5, "upper_mark_eV": -2.4}, "H 1s": {"electrons_per_atom": 0.6, "centre_eV": -7.24, "lower_mark_eV": -10.3, "upper_mark_eV": -4.6}, "S 3p": {"electrons_per_atom": 4.4, "centre_eV": -4.25, "lower_mark_eV": -7.9, "upper_mark_eV": -0.8}}, "shares_within_0.3_eV_of_the_valence_band_top_percent": {"Cu 3d": 61, "S 3p": 20, "N 2p": 11, "C 2p": 3, "the rest": 5}, "shares_within_0.3_eV_of_the_conduction_band_bottom_percent": {"C 2p": 75, "N 2p": 19, "Cu 3d": 1, "the rest": 4}, "shares_of_the_highest_filled_state_percent": {"Cu 3d": 60, "S 3p": 20, "N 2p": 13, "C 2p": 2, "the rest": 5}, "shares_of_the_lowest_empty_state_percent": {"C 2p": 78, "N 2p": 17, "Cu 3d": 1, "the rest": 4}}, "ground_state": {"method": "r²SCAN+rVV10", "program": "our DFT code", "energy_above_hull_meV_per_atom": 214, "magnetic_order": "none"}, "notes_on_the_results": {"notes": ["What a shell has below the lowest energy that is counted, as in the 2s bands of N, O and F, is left out, so its count can be short. That limit may run through a band here, so the marks and centres of H 1s may depend on it.", "The remaining notes are on the crystal's structure and ground state.", "Its volume ends 5% smaller than in the measured structure from which it began. The calculation leaves out thermal and zero-point expansion."]}, "run_times": {"this_property": ["Our DFT code, r²SCAN+rVV10 single point with density of states (64 atoms, 45 k-points, 280-point k-mesh for the density of states): 4.9 min on 16 vCPUs (Intel Xeon)."]}}